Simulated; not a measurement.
{"formula": "CoNb3Se8", "space_group": "Pmm2", "property": "magnetic moments under pressure", "method": {"name": "r²SCAN+rVV10, from cells of slightly less and more volume with the shape and atoms relaxed, at 0 K", "program": "dft", "known_error": "In our tests of r²SCAN on three strongly magnetic metals, the net moment's fall with pressure was within 12% of the measured one in two of them, but three times too small in YFe₂, and in 29 crystals whose d ln m/d ln V was 1 or more, another meta-GGA found no magnetic order in half, and typically differed by a factor of two in the rest."}, "notes": ["Its molecules, chains or layers are only weakly bound to one another, so the modulus, and any slope per GPa, is rough.", "The remaining notes are on the crystal's structure and ground state.", "Without a U, r²SCAN+rVV10 can turn an insulating sulfide or selenide with moments into a metal, as r²SCAN did GaV₄S₈ in our tests, though most such metals had no gap in HSE06 either.", "r²SCAN+rVV10 can give a metal moments that are too large, or that the real one lacks, and can choose the wrong order."], "caution": "Some of these results are doubtful; see the notes after them.", "structure": {"cell": {"a": 3.467, "b": 24.591, "c": 6}, "sites": [["Co", "1a", 0, 0, 0], ["Co", "1c", 0.5, 0, 0.4562], ["Nb", "1b", 0, 0.5, 0.3118], ["Nb", "1d", 0.5, 0.5, 0.8118], ["Nb", "2g", 0, 0.2413, 0.3114], ["Nb", "2h", 0.5, 0.2415, 0.8117], ["Se", "2g", 0, 0.0563, 0.3164], ["Se", "2g", 0, 0.1732, 0.6457], ["Se", "2g", 0, 0.3087, 0.6447], ["Se", "2g", 0, 0.4322, 0.9784], ["Se", "2h", 0.5, 0.0501, 0.8037], ["Se", "2h", 0.5, 0.1732, 0.1443], ["Se", "2h", 0.5, 0.3086, 0.1452], ["Se", "2h", 0.5, 0.4322, 0.4784]], "relaxed_in": "r²SCAN+rVV10", "starting_structure": "a calculated one, made by putting other elements into a structure from the Materials Project or the Crystallography Open Database and relaxing it with the learned potential PET-OMat"}, "values": {"log_moment_slope_with_log_volume": null, "hydrostatic_bulk_modulus_GPa": 37.2}, "ground_state": {"method": "r²SCAN+rVV10", "program": "dft", "energy_above_hull_meV_per_atom": 57, "magnetic_order": "ferrimagnetic", "kind_of_order_is_decided_in_this_method": false}, "notes_on_the_results": {"notes": ["With 2% less and more volume (steps of 0.02 in ln V), and the shape and atoms relaxed, in the same magnetic order, the pressure changes by +0.84 and −0.65 GPa, which is a bulk modulus of 37.2 GPa. Each 1% of volume changes a by 0.15%, b by 0.69% and c by 0.16%.", "The integral of the spin density's size, which is 0.30 μB per atom, changes by −2.34% when squeezed and by +4.14% when stretched. Those make no single slope, as where the spin state changes. The squeezed side alone gives a d ln m/d ln V of 1.17 and the stretched side 2.07, and neither counts as a result.", "The remaining notes are on the crystal's structure and ground state.", "The crystal's relaxation began in space group P-6m2 with 12 atoms in the primitive cell, and didn't keep that symmetry.", "The magnetic order is undecided, since the lowest states are too close to rank with confidence."]}, "run_times": {"this_property": ["r²SCAN+rVV10 relaxation in a fixed cell, 8 runs (24 atoms, 196 k-points, spin-polarised): from 2.3 min (3 steps) to 5.7 min (6 steps) on 16 vCPUs, summing to 33 min."]}}